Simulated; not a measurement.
{"formula": "BaZn2F6", "space_group": "P-31m", "property": "orbital make-up of the electronic states", "method": {"name": "r²SCAN, with Löwdin's projections of the states", "program": "our DFT code", "known_error": "In our tests on 61 crystals, our DFT code and VASP agreed within 0.05 eV on a centre and 1 point on a share nine times in ten, but another choice of orbitals often changes a share by 10 to 60% of itself, and typically moves a centre by 0.1 eV, or by 0.3 for an early metal's d and 0.7 for a metal's p."}, "notes": ["Our DFT code projects the states on free atoms' orbitals, made orthogonal by Löwdin's method, and our own script averages over energy, so counts and shares are approximate.", "A shell's centre is the mean energy of the middle 80% of its filled states, over all its element's atoms, and its marks are the means around their 10% and 90% points. Its count includes its share of the bonds, so a formally empty shell has one too.", "What a shell has below the lowest energy that is counted, as in the 2s bands of N, O and F, is left out, so its count can be short.", "In our tests against measurement (in arXiv:1505.05245 and arXiv:2007.11150), r²SCAN put the d states of Zn and Cd 1.6 to 3.2 eV too high.", "Energies are from the valence-band top, and states are counted down to −12 eV, or −17 for Ba 5p and Zn 3d. A shell may have gaps between its marks, so its centre is a mean and needn't be a level. Weight in a distant band can pull a mark far out, and the centre too.", "The shares of the highest filled and the lowest empty state are means over any states that are degenerate with them. Those within 0.3 eV can differ, since a flatter band nearby can outweigh that state.", "The empty d shell of Ba is projected on for the shares, and not for the counts.", "The d shell of Ba is wide enough to take in part of the neighbours' states, so its weight in the filled states can be too high.", "These states are calculated without spin–orbit coupling, which would split Ba 5p.", "The remaining notes are on the crystal's structure and ground state.", "The gap of a halide in r²SCAN is typically 25 to 35% too narrow, by our tests."], "caution": "Some of these results are doubtful; see the notes after them.", "values": {"filled_shells": {"Ba 5p": {"electrons_per_atom": 6.0, "centre_eV": -9.34, "lower_mark_eV": -9.4, "upper_mark_eV": -8.1}, "Zn 3d": {"electrons_per_atom": 10.0, "centre_eV": -2.68, "lower_mark_eV": -4.2, "upper_mark_eV": -0.5}, "F 2p": {"electrons_per_atom": 5.8, "centre_eV": -2.37, "lower_mark_eV": -4.2, "upper_mark_eV": -0.6}}, "shares_within_0.3_eV_of_the_valence_band_top_percent": {"F 2p": 59, "Zn 3d": 40, "Ba 5d": 1, "the rest": 1}, "shares_within_0.3_eV_of_the_conduction_band_bottom_percent": {"F 2p": 5, "the rest": 95}, "shares_of_the_highest_filled_state_percent": {"F 2p": 60, "Zn 3d": 40}, "shares_of_the_lowest_empty_state_percent": {"F 2p": 4, "the rest": 96}}, "structure": {"cell": {"a": 5.37, "c": 5.565}, "sites": [["Ba", "1a", 0, 0, 0], ["Zn", "2d", "1/3", "2/3", 0.5], ["F", "6k", 0.3799, 0, 0.2948]], "relaxed_in": "r²SCAN", "starting_structure": "a calculated one from the Alexandria database"}, "ground_state": {"method": "r²SCAN", "program": "our DFT code", "energy_above_hull_meV_per_atom": 24, "magnetic_order": "none"}, "notes_on_the_results": {"notes": ["The highest energy at which Ba 5p holds most of the states is −9.24 eV, and the next band begins 4.60 eV above that.", "The rest of the states lies in shells that aren't named, such as most elements' outer s, or in no orbital, as between the atoms. At the conduction-band bottom it is so large that the named shells are a poor description. Most metals' empty p shells aren't projected on, so their neighbours' counts and shares take in part of that weight."]}, "run_times": {"this_property": ["Our DFT code, r²SCAN single point with density of states, 2 runs (9 atoms, 180 k-points, 1,440-point k-mesh for the density of states): 8 to 9 s each on 16 vCPUs (AMD EPYC).", "Of these, the runs added for the analysis of the shells (methods run: r²SCAN) used 2.4 vCPU-minutes.", "Of these, the runs added for the analysis of the band edges (methods run: r²SCAN) used 2.1 vCPU-minutes.", "A calculation may also rest on runs that weren't added for it."]}}